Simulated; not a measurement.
{"conductor": "NiAl (CsCl type)", "boundary": "Σ57 (445)[1-10] symmetric tilt boundary", "disorientation_deg": 61.1, "series": ["The resistance of grain boundaries in NiAl (CsCl type): symmetric tilt about [1-10]", "The resistance of the Σ57 (445)[1-10] symmetric tilt boundary in cubic conductors"], "method": "Landauer transmission at zero bias between two semi-infinite perfect crystals, from plane-wave PAW DFT in our DFT code, in r²SCAN, PBEsol and LAK (the meta-GGA of Lebeda, Aschebrock and Kümmel), all on one structure. The junction's potential comes from a slab of 258 atoms, with about 15 Å or more of each crystal, k-points that span 57 Å or more, Fermi–Dirac occupations at 300 K and no search for lower electronic states. Each crystal's potential comes from a bulk run of its own. The plane waves fade out smoothly around 480 eV in r²SCAN, 360 eV in PBEsol and 570 eV in LAK. The conductance per area, G, is averaged over the electrons' energies at 300 K, with the atoms at rest, and is summed over 301 inequivalent k-points in r²SCAN, which the program refined. With G₁ and G₂ the perfect crystals' ballistic conductances, the specific resistance is 1/G − (1/G₁ + 1/G₂)/2, a formula that takes the arriving electrons' directions to be randomised. 1 fΩ m² is 10⁻¹⁵ Ω m². In r²SCAN, PBEsol and LAK we left out the program's second self-consistent run, at 300 K and on refined k-points.", "structure_found_by": "The clean boundary is flat, ordered and at 0 K. 5,891 trials on interatomic potentials, ranked by the learned potential PET-MAD, proposed its forms, at the crystal's own composition. r²SCAN relaxed the best in a periodic bicrystal, whose boundaries are about 13 Å apart, and this is the lowest that ended soundly, or the simplest that ties with it. It was then set between two perfect crystals at r²SCAN's lattice, which were held at the offset of that bicrystal's grains, and r²SCAN relaxed the 19 Å between them again, in a slab with about 7 Å or more of each.", "tests": "On 15 ordered grain boundaries in 11 conductors, 25 Å of each crystal in the slab changed the resistance by at most 0.5%. Relaxing a region about 10 Å thicker around each of those boundaries changed its resistance by at most 2%. As a second code, SIESTA with TBtrans repeated 200 of our smaller ordered boundaries in PBEsol, on the same structures and by the same formula. Of those, 95 had a guest, and 183 were drawn at random. It gave no result on 2 more. Our DFT code's whole resistance differed from SIESTA's by a median 1.3%, and by at most 20%.", "lab_check": "We found no usable measurement of the resistance of a boundary or fault in such a compound. On elemental metals' clean boundaries this method missed its lab check, as in earlier studies, since real polycrystals resisted up to several times as much.", "results": {"r²SCAN": {"specific_resistance_fOhm_m2": 0.657, "conductance_per_fOhm_m2": 0.6301, "perfect_crystal's_ballistic_conductance_per_fOhm_m2": 1.08, "percent_of_channels_reflected": 41.4, "program's_estimate_of_the_k_sum's_error_in_the_conductance_percent": 0.7}, "PBEsol": {"specific_resistance_fOhm_m2": 0.634, "conductance_per_fOhm_m2": 0.6407, "perfect_crystal's_ballistic_conductance_per_fOhm_m2": 1.08, "percent_of_channels_reflected": 40.6, "program's_estimate_of_the_k_sum's_error_in_the_conductance_percent": 0.7}, "LAK": {"specific_resistance_fOhm_m2": 0.689, "conductance_per_fOhm_m2": 0.6176, "perfect_crystal's_ballistic_conductance_per_fOhm_m2": 1.07, "percent_of_channels_reflected": 42.5, "program's_estimate_of_the_k_sum's_error_in_the_conductance_percent": 0.7}}, "range_across_methods_as_percent_of_their_mean": 8.3, "resistivity_that_one_such_boundary_across_a_line_every_10_nm_would_add_uOhm_cm": {"r²SCAN": 6.57, "PBEsol": 6.34, "LAK": 6.89}, "copper_calculated_likewise": {"boundary": "Σ5 (210)[001] symmetric tilt boundary", "specific_resistance_fOhm_m2": {"r²SCAN": 0.142, "PBEsol": 0.14, "LAK": 0.146}, "this_boundary's_over_that": {"r²SCAN": 4.6, "PBEsol": 4.5, "LAK": 4.7}}, "the_boundary": {"about": "In r²SCAN, for the clean boundary in the periodic bicrystal. A bond joins unlike atoms within 3.1 Å. An atom is disturbed if its neighbours lie, as a root mean square, over a tenth of the shortest bond from their places in either grain.", "lattice_constants_A": [2.864, 2.864, 2.864], "energy_J_m2": 1.089, "excess_volume_A3_per_A2": 0.37, "repeat's_area_A2": 61.9, "the_boundary's_plane_is": "no mirror or glide plane", "disturbed_atoms_per_nm2": 45.2, "net_bonds_missing_per_nm2": 17.8, "shortest_distances_A": {"bicrystal": {"Al–Al": 2.68, "Al–Ni": 2.24, "Ni–Ni": 2.29}, "bulk": {"Al–Al": 2.86, "Al–Ni": 2.48, "Ni–Ni": 2.86}}}, "its_electrons": {"method": "r²SCAN", "percent_reflected_at_0.15_eV_below_the_Fermi_level_at_it_and_0.15_eV_above": [42, 41, 41], "least_and_most_Bader_charge_e": {"between_the_crystals": {"Ni": [-2.31, -1.02], "Al": [1.58, 1.99]}, "in_the_lower_crystal": {"Al": 1.94, "Ni": -1.94}}}, "structure": {"repeat_in_the_plane_A": [[4.05, 0.0, 0.0], [2.025, 15.2883, 0.0]], "lower_crystal": {"fills_the_heights_below_A": 3.674, "vectors_A": [[4.05, 0.0, 0.0], [-2.025, 15.2883, 0.0], [2.025, -3.4868, 0.3793]], "atoms_A": [["Ni", 1.012, 6.233, 4.148], ["Al", 1.012, 6.502, 6.613]]}, "atoms_between_A": [["Ni", 3.037, 9.726, 3.778], ["Al", 3.037, 0.322, 3.958], ["Ni", 1.012, 6.233, 4.13], ["Al", 3.037, 12.138, 4.351], ["Ni", 3.037, 2.738, 4.53], ["Al", 5.062, 8.652, 4.712], ["Ni", 3.037, 14.542, 4.925], ["Al", 3.037, 5.152, 5.082], ["Ni", 5.062, 11.056, 5.287], ["Al", 1.012, 1.661, 5.471], ["Ni", 3.037, 7.58, 5.63], ["Al", 5.062, 13.466, 5.899], ["Ni", 1.012, 4.067, 6.046], ["Al", 3.037, 9.994, 6.246], ["Ni", 3.037, 0.586, 6.408], ["Al", 1.012, 6.492, 6.566], ["Ni", 3.037, 12.394, 6.832], ["Al", 3.037, 3.007, 7.012], ["Ni", 5.062, 8.923, 7.172], ["Al", 3.037, 14.787, 7.41], ["Ni", 3.037, 5.403, 7.525], ["Al", 5.062, 11.333, 7.76], ["Ni", 1.012, 1.934, 7.905], ["Al", 3.037, 7.845, 8.087], ["Ni", 5.062, 13.721, 8.463], ["Al", 1.012, 4.331, 8.513], ["Ni", 3.037, 10.264, 8.74], ["Al", 3.037, 0.856, 8.826], ["Ni", 1.012, 6.753, 8.959], ["Al", 3.037, 12.666, 9.379], ["Ni", 3.037, 3.284, 9.562], ["Al", 5.062, 9.167, 9.624], ["Ni", 3.037, 15.078, 9.89], ["Al", 3.037, 5.677, 9.931], ["Ni", 5.062, 11.524, 10.202], ["Al", 1.012, 2.234, 10.42], ["Ni", 3.037, 8.134, 10.549], ["Ni", 1.012, 4.599, 10.982], ["Al", 5.062, 13.931, 10.964], ["Ni", 3.037, 1.12, 11.12], ["Al", 3.037, 10.577, 11.216], ["Al", 1.012, 6.983, 11.329], ["Ni", 5.062, 9.393, 12.114], ["Al", 3.037, 3.481, 12.262], ["Ni", 3.037, 5.936, 12.28], ["Al", 1.012, 0.269, 12.319], ["Ni", 3.037, 13.097, 12.573], ["Al", 5.062, 11.702, 12.776], ["Al", 3.037, 8.312, 13.045], ["Ni", 3.037, 1.305, 13.498], ["Ni", 1.012, 4.712, 13.542], ["Ni", 1.012, 7.173, 13.565], ["Ni", 3.037, 10.636, 13.607], ["Al", 5.062, 14.194, 13.765], ["Al", 1.012, 2.381, 14.165], ["Al", 3.037, 5.921, 14.63], ["Al", 5.062, 9.397, 14.768], ["Ni", 3.037, 15.198, 14.762], ["Ni", 3.037, 3.464, 15.021], ["Al", 3.037, 12.656, 15.089], ["Al", 3.037, 1.018, 15.787], ["Ni", 1.012, 6.875, 15.84], ["Ni", 3.037, 10.35, 16.034], ["Al", 1.012, 4.485, 16.05], ["Ni", 5.062, 13.878, 16.213], ["Al", 3.037, 8.0, 16.481], ["Ni", 1.012, 2.082, 16.675], ["Al", 5.062, 11.469, 16.759], ["Ni", 3.037, 5.563, 17.062], ["Al", 3.037, 14.936, 17.204], ["Ni", 5.062, 9.083, 17.379], ["Al", 3.037, 3.159, 17.584], ["Ni", 3.037, 12.533, 17.667], ["Al", 1.012, 6.633, 18.119], ["Ni", 3.037, 0.715, 18.19], ["Al", 3.037, 10.135, 18.395], ["Ni", 1.012, 4.216, 18.536], ["Al", 5.062, 13.59, 18.698], ["Ni", 3.037, 7.741, 18.974], ["Al", 1.012, 1.801, 19.126], ["Ni", 5.062, 11.196, 19.298], ["Al", 3.037, 5.289, 19.528], ["Ni", 3.037, 14.663, 19.663], ["Al", 5.062, 8.795, 19.888], ["Ni", 3.037, 2.865, 20.072], ["Al", 3.037, 12.27, 20.219], ["Ni", 1.012, 6.367, 20.517], ["Al", 3.037, 0.455, 20.639], ["Ni", 3.037, 9.86, 20.845], ["Al", 1.012, 3.95, 21.016], ["Ni", 5.062, 13.333, 21.18], ["Al", 3.037, 7.445, 21.415], ["Ni", 1.012, 1.543, 21.602], ["Al", 5.062, 10.935, 21.773], ["Ni", 3.037, 5.023, 21.983], ["Al", 3.037, 14.41, 22.148], ["Ni", 5.062, 8.517, 22.35], ["Al", 3.037, 2.612, 22.536], ["Ni", 3.037, 12.0, 22.704], ["Al", 1.012, 6.1, 22.939]], "upper_crystal": {"fills_the_heights_above_A": 23.013, "vectors_A": [[-4.05, 0.0, 0.0], [2.025, -15.2883, 0.0], [-2.025, 3.4868, 0.3793]], "atoms_A": [["Ni", 5.062, 9.055, 17.418], ["Al", 5.062, 8.787, 19.884]]}}, "run_times": ["r²SCAN relaxation between two leads, in our DFT code (174 atoms): 198 s on 32 vCPUs (Intel Xeon).", "r²SCAN transmission in our DFT code (258 atoms): 3,008 s on 32 vCPUs (AMD EPYC).", "PBEsol transmission in our DFT code (258 atoms): 5,145 s on 32 vCPUs (Intel Xeon).", "LAK transmission in our DFT code, in which at least one calculation stopped for want of memory (258 atoms): 1,520 s on 32 vCPUs (Intel Xeon).", "LAK transmission in our DFT code (258 atoms): 256 s on one H100."]}